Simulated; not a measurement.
{"formula": "Mg2Ag5Ga5", "space_group": "C2/m", "property": "Bader charges", "method": {"name": "r²SCAN, with Bader's analysis of the density", "program": "our DFT code", "known_error": "In our tests on over 100 crystals, our DFT code's and VASP's mean charges of an element differed by 0.01 e in the median, and by about 0.3 e at most, in perchlorates, where our DFT code's match a calculation with all the electrons."}, "notes": ["Sites are numbered by element in the order of the structure's list, and are given only where an element's atoms differ by 0.05 e or more.", "A Bader charge is not an oxidation state: in a salt it's usually smaller, and in an alloy it also counts how the atoms share the space.", "Our own script averages the atoms' charges, and gives any maximum of the density on a bond between two like atoms of a non-metal or metalloid to those atoms.", "Electrons between the atoms, as in an electride, count as an atom's unless the density has a maximum there."], "values": {"mean_charges_e": {"Mg": 1.58, "Ag": -0.41, "Ga": -0.22}, "charges_of_unlike_sites_e": {"Ag1": -0.47, "Ag2": -0.38, "Ag3": -0.41, "Ga1": -0.4, "Ga2": -0.25, "Ga3": -0.1}, "mean_basin_volumes_Å3": {"Mg": 6.1, "Ag": 20.0, "Ga": 19.1}}, "structure": {"cell": {"a": 12.198, "b": 4.112, "c": 9.18, "beta": 115.73}, "sites": [["Mg", "4i", 0.0808, 0, 0.7472], ["Ag", "2a", 0, 0, 0], ["Ag", "4i", 0.1659, 0, 0.5007], ["Ag", "4i", 0.2511, 0, 0.2419], ["Ga", "2d", 0, 0.5, 0.5], ["Ga", "4i", 0.3396, 0, 0.0036], ["Ga", "4i", 0.4076, 0, 0.745]], "relaxed_in": "r²SCAN", "starting_structure": "a calculated one from the Alexandria database"}, "ground_state": {"method": "r²SCAN", "program": "our DFT code", "energy_above_hull_meV_per_atom": 60, "magnetic_order": "none"}, "run_times": {"this_property": ["Our DFT code, r²SCAN single point with Bader charges (12 atoms, 480 k-points): 29 s on 16 vCPUs (Intel Xeon)."]}}